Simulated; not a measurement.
{"formula": "Hf5Al2C3", "space_group": "R-3m", "property": "relaxed structure and formation energy", "method": {"name": "r²SCAN", "program": "dft", "known_error": "On alloys and other crystals with few anions or none in our tests, it missed measured formation enthalpies by 0.05 eV per atom and volumes by 1.5% on average. Its competing phases and elements may have used any of our builds. Put on one zero, their energies agreed within 0.13 meV per atom in nine of ten, but about one magnetic run in fifty ended in another state."}, "notes": ["A learned potential took the relaxation's first steps, and DFT finished it. No distortion of lower symmetry was looked for, except any that an order of spins or orbitals brings, so the crystal may be unstable against one.", "The values with spin–orbit coupling rest on a further run, with no atom moved. All the others leave it out.", "The hull is built from a list of measured and predicted phases of these elements, in the same method. Most of those were relaxed by a learned potential and then loosely by DFT, which in a few left the potential's cell as it was.", "In our tests the cohesive energies of 22 transition metals missed by 0.4 eV per atom on average, and a compound carries its elements' errors in proportion.", "The states at the Fermi level are averaged over about 0.1 eV.", "A label such as Hf1 counts that element's sites, in the structure's order.", "The formation energy is relative to hcp Hf, fcc Al and graphite.", "Our list of phases has no other structure of this formula, so none was compared."], "structure": {"cell": {"a": 3.275, "c": 50.915}, "sites": [["Hf", "3a", 0, 0, 0], ["Hf", "6c", 0, 0, 0.1912], ["Hf", "6c", 0, 0, 0.283], ["Al", "6c", 0, 0, 0.0964], ["C", "3b", 0, 0, 0.5], ["C", "6c", 0, 0, 0.3606]], "relaxed_in": "r²SCAN", "before_relaxation": {"source": "a calculated one, made by putting other elements into a structure from the Materials Project or the Crystallography Open Database and relaxing it with the learned potential PET-OMat", "space_group": "R-3m", "cell": {"a": 3.283, "c": 51.225}, "sites": [["Hf", "3a", 0, 0, 0], ["Hf", "6c", 0, 0, 0.191], ["Hf", "6c", 0, 0, 0.2833], ["Al", "6c", 0, 0, 0.0964], ["C", "3b", 0, 0, 0.5], ["C", "6c", 0, 0, 0.3604]]}}, "values": {"formation_energy_eV_per_atom": -0.846, "energy_above_hull_meV_per_atom": 10, "cohesive_energy_eV_per_atom": 7.03, "band_gap_eV": 0.0, "states_at_fermi_level_per_eV_per_atom": 0.24, "unenhanced_sommerfeld_coefficient_mJ_per_K2_per_mol_of_atoms": 0.56, "density_g_per_cm3": 10.35, "volume_Å3_per_atom": 15.77, "magnetic_order": "none", "formation_energy_with_spin_orbit_eV_per_atom": -0.848, "band_gap_with_spin_orbit_eV": 0.0, "states_at_fermi_level_with_spin_orbit_per_eV_per_atom": 0.24, "dimensions_of_bonding": 3, "is_polar": false, "nearest_neighbours_Å": {"Hf–C": 2.23, "Hf–Al": 3.0}, "neighbours": {"Hf1": "6 C at 2.34 Å and 12 Hf (6 at 3.19 and 6 at 3.28 Å) [HfC₆ octahedron]", "Hf2": "3 C at 2.27 Å, 3 Al at 3.00 Å and 9 Hf (3 at 3.13 and 6 at 3.28 Å)", "Hf3": "3 C at 2.23 Å, 3 Al at 3.01 Å and 9 Hf (3 at 3.19 and 6 at 3.28 Å)", "Al": "6 Hf (3 at 3.00 and 3 at 3.01 Å) and 6 Al at 3.28 Å [anticuboctahedron]", "C1": "6 Hf at 2.27 Å [CHf₆ octahedron]", "C2": "6 Hf (3 at 2.23 and 3 at 2.34 Å) [CHf₆ octahedron, angles 88 to 95°]"}, "lowest_mixture_of_other_formulas": [{"formula": "Hf3AlC2", "space_group": "P6_3/mmc", "share_of_atoms": 0.733, "formation_energy_eV_per_atom": -0.898, "structure_is_by_analogy": true}, {"formula": "Hf6Al7", "space_group": "R-3m", "share_of_atoms": 0.144, "formation_energy_eV_per_atom": -0.489, "structure_is_from": "Alexandria"}, {"formula": "Hf6C5", "space_group": "C2/m", "share_of_atoms": 0.122, "formation_energy_eV_per_atom": -1.04, "structure_is_from": "Alexandria"}], "energy_above_that_mixture_meV_per_atom": 10}, "notes_on_the_results": {"notes": ["Through its 6 C, Hf1 shares edges with 12 Hf, and corners with 6 Hf (Hf–C–Hf 176°). Through their 3 C, Hf2 and Hf3 each share edges with 3 Hf, and corners with 9 Hf (Hf–C–Hf 93 to 180°). That count leaves out Al.", "The relaxed crystal is itself among the listed phases, one built by analogy with a form of Ti₅Al₂C₃.", "No lower state came from starting with parallel spins."]}, "run_times": {"relaxation_and_ground_state": ["The learned potential PET-MAD, first guess at the structure, which DFT may not use (10 atoms): 11 s on 4 vCPUs (Intel Xeon).", "r²SCAN single point, 5 runs (10 atoms): from 8 s (256 k-points, light settings) to 18 s (625 k-points) on 4 vCPUs (AMD EPYC), summing to 66 s.", "r²SCAN relaxation (10 atoms, 289 k-points, 5 steps): 9 s on 16 vCPUs (AMD EPYC).", "r²SCAN single point with band energies (10 atoms, 361 k-points, bands at 148 k-points): 11 s on 16 vCPUs (AMD EPYC).", "r²SCAN single point with density of states (10 atoms, 169 k-points, 1,352-point k-mesh for the density of states): 7 s on 16 vCPUs (AMD EPYC).", "r²SCAN+SOC single point with density of states (10 atoms, 169 k-points, 1,352-point k-mesh for the density of states): 20 s on 16 vCPUs (AMD EPYC).", "Together these used 18 vCPU-minutes."]}}